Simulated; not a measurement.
{"formula": "RbBaPdF6", "space_group": "Imma", "property": "refractive index and optical absorption", "method": {"name": "r²SCAN by independent particles, moved to HSE06's gap, without excitons, local fields, phonons or spin–orbit coupling", "program": "dft", "known_error": "We have no test on magnets, and in our tests on 54 other crystals with direct gaps over 1.2 eV, it missed the refractive index measured below the gap by 3% on average."}, "notes": ["The onsets share the error of HSE06's gap. In our one test on a magnet of a 4d or 5d metal HSE06's gap was about 2 eV wider than the measured one, and in 44 magnetic insulators of 3d metals it missed by 0.7 eV on average.", "Coordinates of k are in the reciprocal axes of the conventional cell.", "The remaining notes are on the crystal's structure and ground state.", "r²SCAN can choose the wrong magnetic order, or give one to a crystal that really has none."], "caution": "Some of these results are doubtful; see the notes after them.", "values": {"refractive_index_at_long_wavelengths": 1.62, "electronic_permittivity": 2.64, "refractive_index_at_589_nm": 1.7, "refractive_index_at_589_nm_by_polarisation": {"along a": 1.9, "along b": 1.58, "along c": 1.59}, "birefringence_at_long_wavelengths": 0.178, "birefringence_at_589_nm": 0.321, "abbe_number": 8.1, "onset_of_direct_absorption_at_1_per_μm_eV": 3.27, "onset_above_band_gap_eV": 0.02, "onset_of_direct_absorption_at_10_per_μm_eV": 3.27, "direct_absorption_at_589_nm_per_μm": 0, "efficiency_of_an_ideal_solar_cell_0.5_μm_thick_by_direct_absorption_percent": 2.4}, "structure": {"cell": {"a": 8.176, "b": 8.374, "c": 10.054}, "sites": [["Rb", "4e", 0, 0.25, 0.5823], ["Ba", "4a", 0, 0, 0], ["Pd", "4c", 0.25, 0.25, 0.25], ["F", "4e", 0, 0.25, 0.1788], ["F", "4e", 0, 0.25, 0.8584], ["F", "16j", 0.2095, 0.0855, 0.3842]], "relaxed_in": "r²SCAN", "starting_structure": "a calculated one from the Alexandria database"}, "ground_state": {"method": "r²SCAN", "program": "dft", "energy_above_hull_meV_per_atom": 45, "magnetic_order": "antiferromagnetic"}, "notes_on_the_results": {"notes": ["Every transition is moved up by 1.77 eV, which makes the least direct gap 3.27 eV, as in HSE06. That is also its band gap, to within 0.02 eV.", "The transition across r²SCAN's least direct gap, at a point near k = (0.5, 0.5, 0.5), is weak: its Kane energy 2|p|²/m is 0.72 eV, as a mean over polarisations (2.1 along a, 0.00 along b and 0.00 along c). No transition at that point up to 3.0 eV higher has a mean Kane energy of 1 eV. But absorption is strong just above that gap, so the transition across the least direct gap doesn't describe the edge.", "Some polarisation reaches 1 per μm at 3.27 eV, and at 3.97 eV all of them do, a spread of 0.70 eV. By axis, it is first reached at 3.27 eV along a, 3.97 eV along b and 3.30 eV along c.", "Up to 10 eV, the mean ε₂, smoothed by 0.1 eV, has peaks of 4.3 at 3.4 eV, 0.26 at 4.5 eV, 1.9 at 6.4 eV and 2.8 at 7.1 eV.", "The shift exceeds the gap that it corrects, so the strength of the absorption near the edge is uncertain. Where that absorption is strong, the index is uncertain too, even at long wavelengths. In a magnet one shift for all transitions is crude, and those within an ion's own shell, which colour many such crystals, are missing.", "The remaining notes are on the crystal's structure and ground state.", "Without a U, the gap in r²SCAN of a compound with moments on an open d shell can be several times too narrow."]}, "run_times": {"this_property": ["HSE06 single point with band energies (18 atoms, 3×3×3 k-mesh, bands at 5 k-points, spin-polarised): 29 s on 16 vCPUs (AMD EPYC).", "r²SCAN single point with independent-particle optics (18 atoms, 5×5×5 k-mesh, 167 bands, k·p interpolation between the k-points, spin-polarised): 1.8 min on 16 vCPUs (Intel Xeon).", "r²SCAN single point with independent-particle optics (18 atoms, 5×5×5 k-mesh, 1 k-point for the optics, 49 empty bands, spin-polarised): 21 s on 16 vCPUs (AMD EPYC).", "Together these used 41 vCPU-minutes."]}}